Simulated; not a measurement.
{"formula": "RbMn(SO4)2", "space_group": "C2/m", "property": "electric field gradients and quadrupole couplings", "method": {"name": "r²SCAN+U (U = 1.7 eV on Mn)", "program": "dft", "known_error": "In our tests on 74 crystals, none a known magnet or with a U, 83 quadrupole couplings lay typically 10% from the measured ones, but small ones can be far off, and in four salts with nearly degenerate d orbitals Fe's Mössbauer splittings were mostly 1.6 to 3 times too large."}, "notes": ["The gradients are for atoms at rest. Vzz is the tensor's principal value of largest size. A coupling is the size of eQVzz/h, for the isotope's tabulated quadrupole moment Q (Stone, IAEA, INDC(NDS)-0833, 2021). A site's number counts its element's sites in the structure's order.", "The gradients are those of the magnetic state, whose order, uneven filling of the orbitals or slight distortion can give a site a gradient or an asymmetry that the structure's symmetry forbids. Where it makes a site's atoms differ, the largest is given. An NQR line leaves out the hyperfine field of that order, which would split it.", "The remaining notes are on the crystal's structure and ground state.", "In our tests on oxides, the gap in r²SCAN with a U missed measured ones by 0.5 eV on average, and was about as often too wide as too narrow.", "r²SCAN+U can choose the wrong magnetic order, or give one to a crystal that really has none."], "caution": "The crystal's structure or ground state is in some doubt; see the notes after the results.", "structure": {"cell": {"a": 8.511, "b": 5.096, "c": 8.173, "beta": 92.54}, "sites": [["Rb", "2a", 0, 0, 0], ["Mn", "2c", 0, 0, 0.5], ["S", "4i", 0.372, 0, 0.6892], ["O", "4i", 0.2481, 0, 0.5616], ["O", "4i", 0.3203, 0, 0.8559], ["O", "8j", 0.0238, 0.2628, 0.3298]], "relaxed_in": "r²SCAN+U (U = 1.7 eV on Mn)", "starting_structure": "a calculated one, made by putting other elements into a structure from the Materials Project or the Crystallography Open Database and relaxing it with the learned potential PET-OMat"}, "values": {"sites": {"Rb": {"Vzz_1e21_V_per_m2": -2.85, "asymmetry": 0.16, "isotope": "87Rb", "quadrupole_coupling_size_MHz": 9.21, "highest_NQR_line_MHz": 4.62}, "Mn": {"Vzz_1e21_V_per_m2": -5.62, "asymmetry": 0.17, "Vzz_axis": "towards a neighbouring O", "isotope": "55Mn", "quadrupole_coupling_size_MHz": 44.9, "highest_NQR_line_MHz": 13.4}, "S": {"Vzz_1e21_V_per_m2": -3.32, "asymmetry": 0.53, "isotope": "33S", "quadrupole_coupling_size_MHz": 5.56, "highest_NQR_line_MHz": 2.91}, "O1": {"Vzz_1e21_V_per_m2": 13.9, "asymmetry": 0.12, "isotope": "17O", "quadrupole_coupling_size_MHz": 8.58, "highest_NQR_line_MHz": 2.57}, "O2": {"Vzz_1e21_V_per_m2": 12.6, "asymmetry": 0.05, "isotope": "17O", "quadrupole_coupling_size_MHz": 7.83, "highest_NQR_line_MHz": 2.35}, "O3": {"Vzz_1e21_V_per_m2": 14.5, "asymmetry": 0.35, "isotope": "17O", "quadrupole_coupling_size_MHz": 8.96, "highest_NQR_line_MHz": 2.63}}}, "ground_state": {"method": "r²SCAN+U", "program": "dft", "energy_above_hull_meV_per_atom": 0, "magnetic_order": "antiferromagnetic"}, "notes_on_the_results": {"notes": ["By Löwdin's projections, Mn's d orbitals hold 4.93 electrons, and dxy + dx²−y² − (dxz + dyz)/2 − dz² is −0.43, with z along the axis of Vzz. These counts move charge from anions to cations, so they compare only between sites with like neighbours, and to about 0.03 electron. A positive imbalance makes Vzz more positive, but uneven p orbitals, which aren't counted, often outweigh it.", "The remaining notes are on the crystal's structure and ground state.", "The electrons with a U may settle in several states, and this is the lowest that a search found in this cell."]}, "run_times": {"this_property": ["r²SCAN+U single point with electric field gradients (24 atoms, 120 k-points, spin-polarised): 25 s on 16 vCPUs (AMD EPYC).", "r²SCAN+U single point (24 atoms, 120 k-points, spin-polarised): 31 s on 16 vCPUs (AMD EPYC).", "Together these used 15 vCPU-minutes."]}}